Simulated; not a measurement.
{"formula": "Sr2MnAlO6", "space_group": "Fm-3m", "property": "magnetocrystalline anisotropy and orbital moments", "method": {"name": "r²SCAN with spin–orbit coupling, by second variation with a local stand-in for r²SCAN's exchange–correlation kernel in the spins' response", "program": "dft", "known_error": "On 20 ferromagnetic metals in our tests, given their measured structures and orders, it had the measured easy direction for 15 and the anisotropy constant within a factor of two for 10, but another order can reverse its sign."}, "notes": ["The finest k-mesh has 343 points, with 71 empty bands and a smearing of 0.1 eV.", "By its cubic symmetry the crystal has no anisotropy of second order.", "The remaining notes are on the crystal's structure and ground state.", "r²SCAN+U can choose the wrong magnetic order, or give one to a crystal that really has none."], "caution": "The crystal's structure or ground state is in some doubt; see the notes after the results.", "values": {"anisotropy_constant_MJ_per_m3": null}, "structure": {"cell": {"a": 7.601}, "sites": [["Sr", "8c", 0.25, 0.25, 0.25], ["Mn", "4a", 0, 0, 0], ["Al", "4b", 0.5, 0.5, 0.5], ["O", "24e", 0.2496, 0, 0]], "relaxed_in": "r²SCAN+U (U = 1.7 eV on Mn)", "starting_structure": "a calculated one from the Alexandria database"}, "ground_state": {"method": "r²SCAN+U", "program": "dft", "energy_above_hull_meV_per_atom": 43, "magnetic_order": "ferromagnetic"}, "notes_on_the_results": {"notes": ["None of the figures below is given as a value, since it is an oxide or a halide that comes out as a metal, which is often false and then spoils the anisotropy.", "Spin–orbit coupling is added to the collinear state by second variation. In r²SCAN the spin moments within atomic spheres are Mn 2.37, O 0.19 μB. This calculation leaves out the U, so its moments and gap differ from the ground state's. The net spin moment gives μ₀M = 0.42 T.", "Orbital moments within atomic spheres, in second variation, with the spins along a, and positive where parallel to the atom's spin: Mn −0.019 μB.", "The remaining notes are on the crystal's structure and ground state.", "The Mn ions lie on a symmetry axis and, by a rough count from the net moment, may have their d level partly filled. Uniform strains that split it led to no clearly lower state, but no run started from a Jahn–Teller distortion that alternates from ion to ion. So r²SCAN+U could have missed a gap that needs such a distortion, or an order of the orbitals or charges.", "The crystal comes out as a metal with its U, which suits insulators: a U favours moments, and an order of charges or orbitals that would open a gap can be missed."]}, "run_times": {"this_property": ["r²SCAN single point with force-theorem magnetic anisotropy (10 atoms, 7×7×7 k-mesh, spin-polarised): 30 s on 4 vCPUs (AMD EPYC)."]}}